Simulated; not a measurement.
{"formula": "LiAlO2", "space_group": "R-3m", "property": "elastic stiffness", "method": {"name": "r²SCAN, from the stresses under strains of about 1% with the atoms relaxed, at 0 K", "program": "dft", "known_error": "In our tests of r²SCAN on semiconductors and insulators without moments, the bulk modulus was typically 6% from the measured one (167 crystals), and the shear modulus 4%, mostly too high (57)."}, "notes": ["The constants are the independent ones, in Voigt's notation, with x along a and y in the plane of a and b.", "The first three moduli are a polycrystal's, as Hill's means of Reuss's and Voigt's bounds, and they give the sound speeds and the Debye temperature. The hydrostatic bulk modulus is a single crystal's, in the limit of zero pressure. The minimum conductivity is Cahill's estimate of what vibrations alone would carry in the same solid fully disordered, at high temperature, and isn't the crystal's.", "An elastically stable crystal can still have unstable vibrations.", "The remaining notes are on the crystal's structure and ground state.", "The measured crystal that matches it was made under high pressure, and may be only metastable at normal pressure.", "The gap in r²SCAN is typically 20 to 30% too narrow, by our tests."], "structure": {"cell": {"a": 2.797, "c": 14.162}, "sites": [["Li", "3a", 0, 0, 0], ["Al", "3b", 0, 0, 0.5], ["O", "6c", 0, 0, 0.2385]], "relaxed_in": "r²SCAN", "starting_structure": "a measured one from the Crystallography Open Database"}, "values": {"bulk_modulus_GPa": 156, "shear_modulus_GPa": 115, "young_modulus_GPa": 278, "poisson_ratio": 0.2, "elastically_stable": true, "elastic_constants_GPa": {"C11": 441, "C12": 92.9, "C13": 29.5, "C33": 274, "C44": 69.9, "C14": -28.1}, "density_g_per_cm3": 3.42, "hydrostatic_bulk_modulus_GPa": 150, "bulk_modulus_bounds_GPa": [150, 162], "shear_modulus_bounds_GPa": [101, 130], "universal_anisotropy_index": 1.5, "bulk_over_shear_modulus": 1.35, "young_moduli_along_x_y_z_GPa": [403, 403, 271], "linear_compressibilities_along_x_y_z_per_TPa": [1.69, 1.69, 3.28], "longitudinal_sound_speed_km_per_s": 9.52, "transverse_sound_speed_km_per_s": 5.8, "mean_sound_speed_km_per_s": 6.41, "debye_temperature_K": 954, "minimum_lattice_thermal_conductivity_W_per_m_K": 2.9}, "measured": ["Measured on LiAlO2 (phase not stated): Debye temperature 676 K (calorimetric, low-temperature heat capacity).", "Measured: density 3.41 g/cm³ (α).", "Measured: density 3.4 g/cm³ (α, theoretical density)."], "ground_state": {"method": "r²SCAN", "program": "dft", "energy_above_hull_meV_per_atom": 0, "magnetic_order": "none"}, "run_times": {"this_property": ["r²SCAN relaxation in a fixed cell for the elastic constants, 4 runs (4 atoms, 578 k-points): from 4 s (3 steps) to 10 s (4 steps) on 4 vCPUs, summing to 31 s."]}}